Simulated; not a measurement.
{"formula": "C14H12N2O", "space_group": "P-1", "property": "band gap", "method": {"name": "HSE06, without phonons or spin–orbit coupling, but for the values that name the coupling", "program": "dft", "known_error": ""}, "notes": ["Coordinates of k are in the reciprocal axes of the conventional cell."], "structure": {"cell": {"a": 7.238, "b": 9.366, "c": 9.415, "alpha": 119.21, "beta": 95.59, "gamma": 88.77}, "sites": [["C", "2i", -0.0007, 0.118, 0.2993], ["C", "2i", 0.0263, 0.703, 0.266], ["C", "2i", 0.0404, 0.168, 0.7603], ["C", "2i", 0.0642, 0.979, 0.3081], ["C", "2i", 0.0754, 0.4588, 0.8058], ["C", "2i", 0.1962, 0.7267, 0.3583], ["C", "2i", 0.2104, 0.156, 0.9961], ["C", "2i", 0.2142, 0.1868, 0.8651], ["C", "2i", 0.2428, 0.9991, 0.3967], ["C", "2i", 0.2855, 0.5981, 0.3886], ["C", "2i", 0.3698, 0.1769, 0.0998], ["C", "2i", 0.3816, 0.238, 0.8392], ["C", "2i", 0.4585, 0.7445, 0.0586], ["C", "2i", 0.4635, 0.7739, 0.9278], ["H", "2i", -0.0205, 0.5592, 0.8412], ["H", "2i", 0.08, 0.1212, 0.0199], ["H", "2i", 0.1594, 0.4646, 0.7181], ["H", "2i", 0.1852, 0.5367, 0.4213], ["H", "2i", 0.1679, 0.4804, 0.9131], ["H", "2i", 0.3407, 0.5046, 0.2769], ["H", "2i", 0.3286, 0.7071, 0.081], ["H", "2i", 0.3637, 0.1559, 0.2029], ["H", "2i", 0.3381, 0.7591, 0.8482], ["H", "2i", 0.3853, 0.2616, 0.7378], ["H", "2i", 0.3998, 0.6498, 0.4853], ["H", "2i", 0.4265, 0.8791, 0.4795], ["O", "2i", 0.3486, 0.1218, 0.4503], ["N", "2i", 0.0492, 0.7633, 0.7009], ["N", "2i", 0.2941, 0.8693, 0.42]], "relaxed_in": "r²SCAN+rVV10", "starting_structure": "a measured one from the Crystallography Open Database"}, "values": {"band_gap_eV": 3.46, "gap_type": "indirect", "valence_top_at": "zone-boundary point k = (0, 0, 0.5)", "conduction_bottom_at": "zone-boundary point k = (0, 0.5, −0.5)", "least_direct_gap_eV": 3.5, "least_direct_gap_at": "zone-boundary point k = (0, 0, 0.5)", "band_gap_with_spin_orbit_eV": 3.46}, "ground_state": {"method": "r²SCAN+rVV10", "program": "dft", "energy_above_hull_meV_per_atom": 179, "band_gap_eV": 2.74, "magnetic_order": "none"}, "notes_on_the_results": {"notes": ["Spin–orbit coupling doesn't change the gap in r²SCAN on this structure, and so is taken not to change HSE06's.", "The remaining notes are on the crystal's structure and ground state.", "Its volume ends 8% smaller than in the measured structure from which it began. The calculation leaves out thermal and zero-point expansion."]}, "run_times": {"this_property": ["HSE06 single point with band energies (58 atoms, 24 k-points, bands at 4 k-points): 46 s on 32 vCPUs (Intel Xeon).", "r²SCAN single point, 2 runs (58 atoms): 9 s (24 k-points) and 15 s (80 k-points) on 16 vCPUs.", "r²SCAN single point with band energies, 2 runs (58 atoms, 24 k-points): 22 s (bands at 29 k-points) and 34 s (bands at 106 k-points) on 16 vCPUs (Intel Xeon).", "r²SCAN+SOC single point with band energies (58 atoms, 24 k-points, with a search for the band edges over many further k-points): 36 s on 16 vCPUs (Intel Xeon).", "Together these used 55 vCPU-minutes.", "Of these, the runs added for a study of the band edges with spin–orbit coupling (methods run: r²SCAN, r²SCAN+SOC) used 31 vCPU-minutes.", "A calculation may also rest on runs that weren't added for it."]}}